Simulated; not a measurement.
{"formula": "HfCo2Ga5", "space_group": "I4/mmm", "property": "orbital make-up of the electronic states", "method": {"name": "r²SCAN, with Löwdin's projections of the states", "program": "our DFT code", "known_error": "In our tests on 61 crystals, our DFT code and VASP agreed within 0.05 eV on a centre and 1 point on a share nine times in ten, but another choice of orbitals often changes a share by 10 to 60% of itself, and typically moves a centre by 0.1 eV, or by 0.3 for an early metal's d and 0.7 for a metal's p."}, "notes": ["Our DFT code projects the states on free atoms' orbitals, made orthogonal by Löwdin's method, and our own script averages over energy, so counts and shares are approximate.", "A shell's centre is the mean energy of the middle 80% of its filled states, over all its element's atoms, and its marks are the means around their 10% and 90% points. Its count includes its share of the bonds, so a formally empty shell has one too.", "Energies are from the Fermi level, and states are counted down to −12 eV, or −17 for Hf 5d, Ga 4s and Ga 4p. A shell may have gaps between its marks, so its centre is a mean and needn't be a level. Weight in a distant band can pull a mark far out, and the centre too.", "Densities of states are of both spins, and are converged to about 5%, except beside narrow peaks and in dips. Those at the Fermi level are averaged over about 0.1 eV, so beside a steep edge they take in its tail.", "The rest of the states lies in shells that aren't named, such as most elements' outer s, or in no orbital, as between the atoms. Most metals' empty p shells aren't projected on, so their neighbours' counts and shares take in part of that weight.", "These states are calculated without spin–orbit coupling, which would split Hf 5d.", "The remaining notes are on the crystal's structure and ground state.", "r²SCAN puts the magnetic metals Cr, Fe and Co too low in energy beside many of their compounds, so one that has been made can seem unstable, most of all where that element is among its competing phases."], "caution": "The crystal's structure or ground state is in some doubt; see the notes after the results.", "structure": {"cell": {"a": 3.931, "c": 14.72}, "sites": [["Hf", "2a", 0, 0, 0], ["Co", "4e", 0, 0, 0.2378], ["Ga", "2b", 0, 0, 0.5], ["Ga", "8g", 0, 0.5, 0.1483]], "relaxed_in": "r²SCAN", "starting_structure": "a calculated one from the Alexandria database"}, "values": {"filled_shells": {"Hf 5d": {"electrons_per_atom": 3.4, "centre_eV": -2.8, "lower_mark_eV": -7.1, "upper_mark_eV": -0.6}, "Co 3d": {"electrons_per_atom": 8.0, "centre_eV": -1.71, "lower_mark_eV": -3.7, "upper_mark_eV": -0.6}, "Ga 4s": {"electrons_per_atom": 1.0, "centre_eV": -7.09, "lower_mark_eV": -10.6, "upper_mark_eV": -3.1}, "Ga 4p": {"electrons_per_atom": 2.2, "centre_eV": -4.25, "lower_mark_eV": -9.1, "upper_mark_eV": -1.2}}, "states_at_the_fermi_level_per_eV_per_atom": 0.35, "mean_states_per_eV_per_atom_in_ranges_from_the_fermi_level": {"−1.5 to 0 eV": 0.9, "−0.3 to 0 eV": 0.45, "0 to 0.3 eV": 0.32, "0 to 1.5 eV": 0.34}, "shares_at_the_fermi_level_percent": {"Co 3d": 50, "Ga 4p": 23, "Hf 5d": 20, "Ga 4s": 4, "the rest": 4}, "states_at_the_fermi_level_per_eV_per_atom_of_its_element": {"Hf 5d": 0.54, "Co 3d": 0.7, "Ga 4s": 0.022, "Ga 4p": 0.13}}, "ground_state": {"method": "r²SCAN", "program": "our DFT code", "energy_above_hull_meV_per_atom": 38, "magnetic_order": "ferromagnetic"}, "notes_on_the_results": {"notes": ["Within 1.5 eV of the Fermi level the density of states, per eV and atom and averaged over about 0.1 eV, is highest (1.51) at −1.30 eV. It stays above half of that from −2.18 to −0.63 eV, which reaches beyond those 1.5 eV. Within 1.5 eV of the Fermi level it is lowest (0.24) at +0.75 eV.", "The remaining notes are on the crystal's structure and ground state.", "DFT often gives a metal weak moments that the real one lacks, so this one's may not be real."]}, "run_times": {"this_property": ["Our DFT code, r²SCAN single point with density of states (8 atoms, 9×9×9 k-mesh, 17×17×17 k-mesh for the density of states, spin-polarised): 28 s on 16 vCPUs (AMD EPYC)."]}}